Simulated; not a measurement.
{"formula": "C12H18N8O2", "space_group": "P-1", "property": "Bader charges", "method": {"name": "r²SCAN+rVV10, with Bader's analysis of the density", "program": "our DFT code", "known_error": "In our tests on over 100 crystals, our DFT code's and VASP's mean charges of an element differed by 0.01 e in the median, and by about 0.3 e at most, in perchlorates, where our DFT code's match a calculation with all the electrons."}, "notes": ["Sites are numbered by element in the order of the structure's list, and are given only where an element's atoms differ by 0.05 e or more.", "A Bader charge is not an oxidation state: in a salt it's usually smaller, and in an alloy it also counts how the atoms share the space.", "Our own script averages the atoms' charges, and gives any maximum of the density on a bond between two like atoms of a non-metal or metalloid to those atoms.", "The remaining notes are on the crystal's structure and ground state.", "In a crystal of molecules, the gap in r²SCAN+rVV10 was typically 35 to 45% narrower than by G₀W₀ in our tests."], "values": {"mean_charges_e": {"C": 0.63, "H": 0.3, "O": -1.28, "N": -1.3}, "charges_of_unlike_sites_e": {"C1": 1.49, "C2": 0.21, "C3": 0.02, "C4": 0.89, "C5": 0.9, "C6": 0.29, "H1": 0.01, "H2": 0.03, "H3": 0.51, "H4": 0.47, "H5": 0.51, "H6": 0.06, "H7": 0.49, "H8": 0.08, "H9": 0.5, "N1": -1.33, "N2": -1.36, "N3": -1.16, "N4": -1.33}, "mean_basin_volumes_Å3": {"C": 8.4, "H": 4.3, "O": 15.4, "N": 18.0}}, "structure": {"cell": {"a": 7.532, "b": 7.278, "c": 7.849, "alpha": 97.68, "beta": 108.3, "gamma": 113.17}, "sites": [["C", "2i", 0.0312, 0.3854, 0.2579], ["C", "2i", 0.0492, 0.302, 0.0902], ["C", "2i", 0.0733, 0.0738, 0.5989], ["C", "2i", 0.1185, 0.7848, 0.0848], ["C", "2i", 0.2453, 0.3184, 0.1053], ["C", "2i", 0.3033, 0.1257, 0.6532], ["H", "2i", 0.0274, 1.0036, 0.7031], ["H", "2i", 0.0587, 0.2182, 0.6155], ["H", "2i", 0.1666, 0.5702, 0.6327], ["H", "2i", 0.2826, 0.6847, 0.8732], ["H", "2i", 0.3275, 0.3242, 0.4814], ["H", "2i", 0.3251, -0.0138, 0.6516], ["H", "2i", 0.3492, 0.1096, 0.4034], ["H", "2i", 0.3986, 0.2361, 0.7934], ["H", "2i", 0.4495, 0.6923, 0.4185], ["O", "2i", 0.1899, 0.4682, 0.4141], ["N", "2i", 0.1535, 0.6267, 0.7521], ["N", "2i", 0.2596, 0.8553, 0.2311], ["N", "2i", 0.3885, 0.2238, 0.522], ["N", "2i", 0.4107, 0.3331, 0.1253]], "relaxed_in": "r²SCAN+rVV10", "starting_structure": "a measured one from the Crystallography Open Database"}, "ground_state": {"method": "r²SCAN+rVV10", "program": "our DFT code", "energy_above_hull_meV_per_atom": 170, "magnetic_order": "none"}, "run_times": {"this_property": ["Our DFT code, r²SCAN+rVV10 single point with Bader charges (40 atoms, 120 k-points): 21 s on 16 vCPUs (AMD EPYC)."]}}